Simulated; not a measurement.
{"title": "Selective deposition: the packing of a layer of imidazole on amorphous Al₂O₃ with 7.2 OH per nm²", "series": [{"series": "Selective deposition: a layer of imidazole on each surface", "what_changes": "the surface"}, {"series": "Selective deposition: a layer of each inhibitor on amorphous Al₂O₃ with 7.2 OH per nm²", "what_changes": "the inhibitor"}], "layer": "a layer of whole imidazole molecules", "equation": "imidazole → imidazole*", "notation": "A star marks what is bound to the surface.", "method": {"slab": "The slab was cut from a glass that the learned potential PET-MAD-S 1.6 quenched from the melt, and that r²SCAN+rVV10 relaxed to zero stress. Its lower part is held, and carries three split water molecules. That potential placed the water, and annealed the slab, and r²SCAN+rVV10 then chose among several forms. For this record DFT relaxed all but the 52 held atoms of the slab's 111 (Al₃₆H₁₄O₆₁), in a periodic cell of 10.36 by 10.70 Å at 90° (1.11 nm²) that is 30 Å high.", "dft": "Plane-wave PAW DFT, with a cutoff of 540 eV (around which the plane waves fade out), the Γ point alone, Gaussian smearing of 0.01 eV and a dipole correction. Each gas is one molecule in a box, at the same cutoff. Structures were converged on r²SCAN+rVV10's own forces, nearly always to 0.04 eV/Å, and to 0.1 unless a doubt says otherwise, by our optimiser, in which a learned potential only chooses the next point. Each energy is then a single point with a search for lower electronic states, magnetic ones included. The values in HSE06-D3(BJ), optB88-vdW, rev-vdW-DF2 and ωB97M-V are such single points on r²SCAN+rVV10's structures, and not those methods' own minima or saddles.", "form": "Its form is the adsorbed molecule's, with no further reaction. Our rule on r²SCAN+rVV10's rates picked it as the likeliest to last, of the forms that were calculated.", "search": "Molecules were added one at a time, from 309 starts in all, which the potential PET-MAD (PET-MAD-S 1.6, learned from r²SCAN without spin), with D3(BJ) added, relaxed and ranked. The molecules could change their sites, and evenly spaced starts were tried too. The best were also annealed from 450 K with a second learned potential. At each listed coverage DFT took a few steps from the best few of each search, and relaxed the lowest. A lower packing may exist."}, "known_errors": ["This method's transition states missed our check against measurements: r²SCAN+rVV10 put 18 of 19, mostly of small molecules on silicon and metals, lower against the gas than experiments do, and was off by 0.38 eV on average (76% of their mean size, or 3.7 decades in a rate at 250 °C), and rev-vdW-DF2 by 0.30 eV (59%). A second check judged r²SCAN+rVV10's mean errors by pass marks that we fixed beforehand. Its measurements are mostly of small molecules, and its desorptions mostly of weakly bound ones, near 200 K. The 55 free-energy barriers to desorption from metals were 22% off, mostly too high, which passes, but is no better than guessing one value for all (rev-vdW-DF2 was 30% off, mostly too low, and misses). Without Au and Ag r²SCAN+rVV10's error is 32%, which would miss. The 31 on bare oxides and graphite were 18% off, which passes (rev-vdW-DF2 was 29% off, and misses). The 20 prefactors of desorption were 1.5 decades off, mostly too high, which only just passes, but is no better than guessing one value for all. The 16 free-energy barriers to a first reaction on metals were 26% off, mostly too low, which misses (rev-vdW-DF2 was 26% off, mostly too low, and misses). The 14 free-energy barriers to a layer's decomposition on metals were 51% off, mostly too high, which misses, and is no better than guessing one value for all (rev-vdW-DF2 was 50% off, and misses). The worst was four times too high, in a perfect layer that left its fragments no free site, and 3 more layers gave no value. The 10 chances that a precursor reacts at a collision were 4.2 decades off, too high in 8, which misses, and is no better than guessing one value for all (rev-vdW-DF2 was 4.0 decades off, too high in 8, and misses). About half of those references are our estimates from the dose that saturates a face, whereas the calculation is for its best site. The 12 chances that H₂ or CH₄ reacts at a collision with a metal were 1.6 decades off, too high in 12, which passes (rev-vdW-DF2 was 1.0 decades off, too high in 10, and passes). The 43 full layers' densities were 27% off, which misses. On metals the outcome was right for 42 of 43 molecules that react on heating, and 18 of 27 that leave whole, which misses. Another 5 of its slowest cases hadn't ended. No rate was checked for a precursor of Mo, Ru or Hf, on a native oxide, or for any precursor on a layer.", "Of 30 random early layers that were searched again, twice as hard and from another seed, 28 (nine on conductors) were compared in r²SCAN+rVV10, as the other two had since been given another form. The full layer's count changed in 10 (36%), by one molecule in seven and by two in three, so its density is rough. At the same coverage the mean energy of adding moved by 0.05 eV on average (4% of its mean size), either way. The first molecule's moved by over 0.1 eV in five, and by 0.69 eV (32%) at most.", "This is one patch of 1.1 nm² of one glass, whose sites differ from each other and from other patches'.", "Every molecule takes one form, that of the first on the clean face, and counts only if it lies about as close to the face as that. Later reactions, such as further bonds to the face or cross-links, are left out, as are the barriers to adding each molecule. The cell holds a whole number of molecules, so the density comes in steps of 0.90 per nm². A real layer has disorder and gaps that so small a cell can't show.", "Energies are electronic ones, extrapolated to no smearing, with no zero-point, thermal or entropy terms and no spin–orbit coupling. They hold for this slab and coverage, and the slab's size wasn't varied for this case.", "These are calculated steps on ideal slabs, and no forecast of whether or where a film grows, even where the methods agree. A rule that we built on such steps called 22 of 50 published cases of selective deposition rightly (44%), where always saying “no selectivity” gets 25.", "The Al₂O₃ slab isn't in its lowest form. The values here count from the slab as it was prepared, unless they say otherwise."], "doubts": ["Some of these results are doubtful; see the notes after them."], "coverages": {"about": "An energy of adding is the equation's, for each molecule that was added since the row before, and is negative where that is favourable. Heights are those of each molecule's top atom above the clean face's four highest heavy atoms. The hidden share and the widest opening (a circle's diameter) are of the molecules' van der Waals spheres, seen from straight above. The spacing is the mean distance to the nearest molecule's foot. Charges are Bader's, for each molecule's largest fragment. All but the energies are r²SCAN+rVV10's.", "in_order": [{"molecules": 0, "per_nm2": 0.0, "protons_on_the_face": {"O–H": 8}, "dipole_e_Å": -0.24, "levels_from_the_vacuum_eV": {"highest_filled": -6.73, "lowest_empty": -2.13}}, {"molecules": 1, "per_nm2": 0.9, "energy_of_adding_eV": {"r²SCAN+rVV10": -1.55, "rev-vdW-DF2": -1.45, "optB88-vdW": -1.58, "HSE06-D3(BJ)": -1.52, "ωB97M-V": -1.59}, "bonds_to_the_face": {"N–Al": {"for_each_molecule": 1.0, "mean_Å": 2.0}}, "heights_Å": [3.7], "spacing_Å": 10.4, "hidden_share": 0.18, "widest_opening_Å": 8.6, "charge_e": 0.02, "protons_on_the_face": {"O–H": 8}, "dipole_e_Å": 0.56, "levels_from_the_vacuum_eV": {"highest_filled": -5.47, "lowest_empty": -0.88}}, {"molecules": 2, "per_nm2": 1.8, "is": "the full layer", "bonds_to_the_face": {"N–Al": {"for_each_molecule": 1.0, "mean_Å": 2.07}}, "heights_Å": [2.8, 3.6], "spacing_Å": 4.8, "hidden_share": 0.36, "widest_opening_Å": 6.8, "charge_e": 0.01, "protons_on_the_face": {"O–H": 8}, "dipole_e_Å": 0.93, "levels_from_the_vacuum_eV": {"highest_filled": -4.85, "lowest_empty": -0.35}}, {"molecules": 3, "per_nm2": 2.7, "is": "one more than the full layer", "bonds_to_the_face": {"N–Al": {"for_each_molecule": 1.0, "mean_Å": 2.11}}, "hydrogen_bonds": {"the face's O–H to its N": {"for_each_molecule": 0.3, "mean_Å": 2.21}, "its N–H to the face's O": {"for_each_molecule": 0.7, "mean_Å": 1.75}}, "heights_Å": [2.6, 2.9, 3.5], "spacing_Å": 4.8, "hidden_share": 0.59, "widest_opening_Å": 4.9, "charge_e": -0.01, "protons_on_the_face": {"O–H": 8}, "dipole_e_Å": 1.09, "levels_from_the_vacuum_eV": {"highest_filled": -4.61, "lowest_empty": -0.32}}]}, "full_layer": {"criterion": "By our own criterion the layer is full once further molecules would each gain over 0.5 eV less than the first, on average. That is the least limit that we use.", "molecules": 2, "per_nm2": 1.8, "count_by_each_method_among_the_listed_coverages": {"r²SCAN+rVV10": 2, "rev-vdW-DF2": 1, "optB88-vdW": 1, "HSE06-D3(BJ)": 2, "ωB97M-V": 2}}, "values": [{"quantity": "the energy of adding the first molecule", "eV": {"r²SCAN+rVV10": -1.55, "rev-vdW-DF2": -1.45, "optB88-vdW": -1.58, "HSE06-D3(BJ)": -1.52, "ωB97M-V": -1.59}, "agreement": "The slab's 5 methods with dispersion agree on the sign, and span 0.14 eV, or 9% of r²SCAN+rVV10's value."}, {"quantity": "the mean energy of adding a molecule, up to the full layer", "eV": {"r²SCAN+rVV10": -1.31, "rev-vdW-DF2": -1.15, "optB88-vdW": -1.29, "HSE06-D3(BJ)": -1.3, "ωB97M-V": -1.37}, "agreement": "The slab's 5 methods with dispersion agree on the sign, and span 0.22 eV, or 17% of r²SCAN+rVV10's value."}], "desorption": {"about": "Rates are by transition-state theory, from each named method's energies on r²SCAN+rVV10's structures, with a value for each temperature. The spread is the range of the methods' logarithms. rev-vdW-DF2 and optB88-vdW are close kin, so their agreement shows little. Gases are ideal, with their translation, rigid rotation, symmetry number and spin. Calculated vibrations are r²SCAN+rVV10's harmonic ones, of the whole molecule and of the surface's light atoms that it engages. A small imaginary one counts as real, and any under 50 cm⁻¹ is raised to that. Every site is taken to cover 0.2 nm², to match the calculated one, to ignore its neighbours and to trap each molecule that strikes it while it's empty. Desorption follows from that by detailed balance. “At once” marks a constant over kT/h, about 10¹³ s⁻¹, where this theory fails and no spread is given. Tunnelling, other conformers and a weakly bound molecule's free gliding are left out, so the spread isn't the whole error. These are single steps on an ideal face, and not rates of growth. The rates below, of a molecule alone and from the full layer, both take the vibrations of a lone molecule on the clean face.", "celsius": [150, 250, 350, 450], "log10_per_second_alone": {"r²SCAN+rVV10": [0.3, 3.6, 5.8, 7.3], "rev-vdW-DF2": [1.6, 4.6, 6.6, 8.1], "optB88-vdW": [0.0, 3.3, 5.6, 7.1], "HSE06-D3(BJ)": [0.7, 3.9, 6.0, 7.6], "ωB97M-V": [-0.1, 3.2, 5.5, 7.1], "spread": [1.7, 1.4, 1.1, 1.0]}}, "structure": {"about": "The full layer as r²SCAN+rVV10 relaxed it, in Å, without the hydrogens on carbon. The vacuum lies along +z.", "cell_in_the_plane": [[10.36, 0.0], [-0.07, 10.7]], "molecules": ["C 3.14 5.13 17.52; C 2.63 4.62 18.68; N 1.26 4.59 18.50; C 0.99 5.04 17.26; N 2.11 5.39 16.65; H 0.59 4.08 19.04", "C 7.01 4.83 18.25; C 6.40 5.32 19.37; N 5.94 6.57 19.03; C 6.27 6.81 17.75; N 6.92 5.76 17.25; H 5.41 7.19 19.61"], "atoms_of_the_face_that_they_are_bonded_to": "Al 2.26 5.45 14.53; Al 7.63 5.65 15.36"}, "notes_on_the_results": {"doubts": ["The layer that we call full hides 36% of the face, not counting the face's own groups, and has an opening 6.8 Å wide. One more molecule can be added, and only our criterion on its energy stops the layer there."]}, "run_times": ["search for a layer's packing with the learned potential PET-MAD and D3(BJ), 4 runs (120 to 147 atoms): 710 to 808 s each on 32 vCPUs (AMD EPYC).", "r²SCAN+rVV10 relaxation, with the learned potential PET-MAD choosing the steps, 3 runs (111 to 120 atoms): 24 to 67 s each on 16 vCPUs (AMD EPYC).", "r²SCAN+rVV10 single point, with a search for lower electronic states, 6 runs (111 to 138 atoms): 42 to 53 s each on 16 vCPUs (AMD EPYC).", "anneals by molecular dynamics, and relaxations with a learned potential, and not DFT, 3 runs (120 to 138 atoms): 63 to 104 s each on one shared H100.", "r²SCAN+rVV10 start of a relaxation, with the learned potential PET-MAD choosing the steps, 15 runs (120 to 138 atoms): 29 to 204 s each on 16 vCPUs (AMD EPYC, Intel Xeon).", "r²SCAN+rVV10 relaxation of a molecule in the DFT code, with the learned potential PET-MAD choosing the steps (9 atoms): 26 s on 8 vCPUs (AMD EPYC).", "r²SCAN+rVV10 single point of a molecule in the DFT code, with a search for lower electronic states (9 atoms): 23 s on 8 vCPUs (AMD EPYC).", "search for a layer's weakest molecule with the learned potential PET-MAD and D3(BJ) (129 atoms): 84 s on 16 vCPUs (AMD EPYC).", "rev-vdW-DF2 single point, with a search for lower electronic states, 5 runs (111 to 138 atoms): 30 to 80 s each on 16 vCPUs (AMD EPYC, Intel Xeon).", "optB88-vdW single point, with a search for lower electronic states, 5 runs (111 to 138 atoms): 28 to 42 s each on 16 vCPUs (AMD EPYC).", "HSE06-D3(BJ) single point, with a search for lower electronic states (111 atoms): 16 s on one H200.", "ωB97M-V single point, with a search for lower electronic states (111 atoms): 22 s on one H200.", "HSE06-D3(BJ) single point, with a search for lower electronic states, 4 runs (120 to 138 atoms): 131 to 190 s each on 16 vCPUs (AMD EPYC).", "ωB97M-V single point, with a search for lower electronic states, 4 runs (120 to 138 atoms): 482 to 988 s each on 16 vCPUs (AMD EPYC, Intel Xeon).", "rev-vdW-DF2 single point of a molecule in the DFT code, with a search for lower electronic states (9 atoms): 28 s on 8 vCPUs (AMD EPYC).", "optB88-vdW single point of a molecule in the DFT code, with a search for lower electronic states (9 atoms): 29 s on 8 vCPUs (AMD EPYC).", "HSE06-D3(BJ) single point of a molecule in the DFT code, with a search for lower electronic states (9 atoms): 27 s on 8 vCPUs (AMD EPYC).", "ωB97M-V single point of a molecule in the DFT code, with a search for lower electronic states (9 atoms): 71 s on 8 vCPUs (AMD EPYC)."]}